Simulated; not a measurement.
{"formula": "Y8GeSe3S4", "space_group": "R-3m", "property": "relaxed structure and formation energy", "method": {"name": "r²SCAN", "program": "dft", "known_error": "On compounds other than oxides and halides in our tests, it missed measured formation enthalpies by 0.06 eV per atom and volumes by 1.6% on average. Its competing phases and elements may have used any of our builds. Put on one zero, their energies agreed within 0.13 meV per atom in nine of ten, but about one magnetic run in fifty ended in another state."}, "notes": ["A learned potential took the relaxation's first steps, and DFT finished it. No distortion of lower symmetry was looked for, except any that an order of spins or orbitals brings, so the crystal may be unstable against one.", "The hull is built from a list of measured and predicted phases of these elements, in the same method. Most of those were relaxed by a learned potential and then loosely by DFT, which in a few left the potential's cell as it was.", "In our tests the cohesive energies of 22 transition metals missed by 0.4 eV per atom on average, and a compound carries its elements' errors in proportion.", "The states at the Fermi level are averaged over about 0.1 eV.", "A label such as Y1 counts that element's sites, in the structure's order.", "The formation energy is relative to hcp Y (ferromagnetic in r²SCAN, unlike the real metal; the moments lower that metal by about 40 meV per Y atom), diamond Ge, trigonal Se and orthorhombic S₈.", "Our list of phases has no other structure of this formula, so none was compared."], "structure": {"cell": {"a": 8.01, "c": 19.645}, "sites": [["Y", "6c", 0, 0, 0.2425], ["Y", "18h", 0.1613, 0.8387, 0.0868], ["Ge", "3a", 0, 0, 0], ["Se", "9e", 0.5, 0, 0], ["S", "3b", 0, 0, 0.5], ["S", "9d", 0.5, 0, 0.5]], "relaxed_in": "r²SCAN", "before_relaxation": {"source": "a calculated one from the Alexandria database", "space_group": "R-3m", "cell": {"a": 8.027, "c": 19.739}, "sites": [["Y", "6c", 0, 0, 0.2417], ["Y", "18h", 0.1615, 0.8385, 0.0877], ["Ge", "3a", 0, 0, 0], ["Se", "9e", 0.5, 0, 0], ["S", "3b", 0, 0, 0.5], ["S", "9d", 0.5, 0, 0.5]]}}, "values": {"formation_energy_eV_per_atom": -2.064, "energy_above_hull_meV_per_atom": 9, "cohesive_energy_eV_per_atom": 5.58, "band_gap_eV": 0.0, "states_at_fermi_level_per_eV_per_atom": 0.38, "unenhanced_sommerfeld_coefficient_mJ_per_K2_per_mol_of_atoms": 0.91, "density_g_per_cm3": 5.24, "volume_Å3_per_atom": 22.74, "magnetic_order": "none", "dimensions_of_bonding": 3, "is_polar": false, "nearest_neighbours_Å": {"Y–S": 2.75, "Y–Ge": 2.81, "Y–Se": 2.9}, "neighbours": {"Y1": "3 S at 2.75 Å and 3 Se at 2.92 Å [YS₃Se₃ octahedron, angles 87 to 93°]", "Y2": "3 S (2 at 2.76 and 1 at 2.86 Å), 1 Ge at 2.81 Å and 2 Se at 2.90 Å", "Ge": "6 Y at 2.81 Å [octahedron]", "Se": "6 Y (4 at 2.90 and 2 at 2.92 Å)", "S1": "6 Y at 2.86 Å", "S2": "6 Y (2 at 2.75 and 4 at 2.76 Å)"}, "shortest_distances_of_other_pairs_Å": {"Y–Y": 3.79}, "lowest_mixture_of_other_formulas": [{"formula": "YS", "space_group": "Fm-3m", "share_of_atoms": 0.5, "formation_energy_eV_per_atom": -2.264, "structure_is_from": "the Materials Project"}, {"formula": "Y4GeSe3", "space_group": "I4/mmm", "share_of_atoms": 0.5, "formation_energy_eV_per_atom": -1.881, "structure_is_from": "Alexandria"}], "energy_above_that_mixture_meV_per_atom": 9}, "notes_on_the_results": {"notes": ["Through its 3 Se and 3 S, Y1 shares edges with 12 Y, and corners with 6 Y (Y–S/Se–Y 180°). Through its 2 Se and 3 S, Y2 shares edges with 8 Y, and corners with 9 Y (Y–S/Se–Y 89 to 180°). That count leaves out Ge.", "No lower state came from starting with parallel spins."]}, "run_times": {"relaxation_and_ground_state": ["The learned potential PET-MAD, first guess at the structure, which DFT may not use (16 atoms): 16 s on 4 vCPUs (AMD EPYC).", "r²SCAN single point, 4 runs (16 atoms): from 13 s (98 k-points, light settings) to 21 s (98 k-points, spin-polarised, light settings) on 4 vCPUs (AMD EPYC), summing to 67 s.", "r²SCAN single point (16 atoms, 700 k-points): 22 s on 16 vCPUs (AMD EPYC).", "r²SCAN relaxation (16 atoms, 5×5×5 k-mesh, 4 steps): 12 s on 16 vCPUs (AMD EPYC).", "r²SCAN single point with band energies (16 atoms, 5×5×5 k-mesh, bands at 65 k-points): 13 s on 16 vCPUs (AMD EPYC).", "Together these used 18 vCPU-minutes."]}}